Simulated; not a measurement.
{"series": "Ions by the loss of X from FeX2, in the gas", "what_changes": "the ligand X", "about": "These values are gathered from the members' own records, and the series may have further members that aren't given here. A pair of members is compared in the methods that have both. The methods disagree on it if two put it in opposite orders, each by more than any stated margin, and it's otherwise too close to tell if one is within that margin. Signs are counted likewise. A percentage is null where the mean size is within the margin. Agreement between methods doesn't show that they're right.", "quantities": [{"quantity": "the threshold at 0 K of dissociative attachment, with the electron on what is lost, in eV", "methods_and_checks": ["A threshold is the least energy that an electron has to bring for the parts at rest, with no barrier or resonance calculated, and a negative one means that the step gives out energy. Single points in PySCF, in a triple-zeta basis with diffuse functions (quadruple zeta for CCSD(T)), on ωB97X-D3(BJ) structures, with a shared spin–orbit shift and, unless the value is vertical, zero-point energy. A member may never have been made. Each ion has the lowest form that any start reached. Other isomers weren't searched for, and may lie lower. Thresholds of attachment aren't checked against measurements."], "members": [{"member": "e⁻ + FeCp2 → FeCp + Cp⁻ (X = Cp)", "note": "ωB97M-V is 0.68 eV from CCSD(T) for this value, so the main value is unsure. CCSD(T) is unsure, since its triples move it by 1.34 eV for this value. Its own record has more doubts.", "ωB97M-V": 2.47, "PBE0-D3(BJ)": 2.13, "r²SCAN-D4": 2.88, "B2GP-PLYP-D3(BJ)": 2.91, "CCSD(T)": 3.15}, {"member": "e⁻ + Fe(allyl)2 → Fe(allyl) + allyl⁻ (X = allyl, allyl)", "note": "The methods disagree on the spin of Fe(allyl): the quartet is lower in ωB97M-V, by up to 0.06 eV. The relaxed Fe(allyl) is taken as the sextet in every method. CCSD(T) is unsure, since its triples move it by 0.76 eV for this value.", "ωB97M-V": 2.77, "PBE0-D3(BJ)": 2.62, "r²SCAN-D4": 3.08, "B2GP-PLYP-D3(BJ)": 2.98, "CCSD(T)": 2.99}, {"member": "e⁻ + FeH2 → FeH + H⁻ (X = H)", "note": "In the reference determinant of CCSD(T), FeH is a mixture of spins (⟨S²⟩ is 4.38, against 3.75 for a pure quartet), which makes CCSD(T) and B2GP-PLYP-D3(BJ) less sure.", "ωB97M-V": 1.96, "PBE0-D3(BJ)": 2.18, "r²SCAN-D4": 1.97, "B2GP-PLYP-D3(BJ)": 2.56, "CCSD(T)": 2.28}, {"member": "e⁻ + FeMe2 → FeMe + CH3⁻ (X = Me)", "note": "In the reference determinant of CCSD(T), FeMe is a mixture of spins (⟨S²⟩ is 4.38, against 3.75 for a pure quartet), which makes CCSD(T) and B2GP-PLYP-D3(BJ) less sure.", "ωB97M-V": 2.45, "PBE0-D3(BJ)": 2.64, "r²SCAN-D4": 2.4, "B2GP-PLYP-D3(BJ)": 2.83, "CCSD(T)": 2.7}, {"member": "e⁻ + FeF2 → FeF + F⁻ (X = F)", "note": "The quartet of FeF lies too close to its sextet to be sure of its spin.", "ωB97M-V": 2.48, "PBE0-D3(BJ)": 2.36, "r²SCAN-D4": 2.46, "B2GP-PLYP-D3(BJ)": 2.33, "CCSD(T)": 2.44}, {"member": "e⁻ + FeCl2 → FeCl + Cl⁻ (X = Cl)", "note": "The methods disagree on the spin of FeCl: the quartet is lower in ωB97M-V, by up to 0.14 eV. The relaxed FeCl is taken as the sextet in every method.", "ωB97M-V": 1.22, "PBE0-D3(BJ)": 1.12, "r²SCAN-D4": 1.17, "B2GP-PLYP-D3(BJ)": 1.11, "CCSD(T)": 1.16}, {"member": "e⁻ + FeBr2 → FeBr + Br⁻ (X = Br)", "note": "The methods disagree on the spin of FeBr: the quartet is lower in ωB97M-V, by up to 0.17 eV. The relaxed FeBr is taken as the sextet in every method.", "ωB97M-V": 0.89, "PBE0-D3(BJ)": 0.79, "r²SCAN-D4": 0.82, "B2GP-PLYP-D3(BJ)": 0.79, "CCSD(T)": 0.81}, {"member": "e⁻ + FeI2 → FeI + I⁻ (X = I)", "note": "The methods disagree on the spin of FeI: the quartet is lower in ωB97M-V, by up to 0.26 eV. The relaxed FeI is taken as the sextet in every method.", "ωB97M-V": 0.5, "PBE0-D3(BJ)": 0.42, "r²SCAN-D4": 0.44, "B2GP-PLYP-D3(BJ)": 0.44, "CCSD(T)": 0.41}, {"member": "e⁻ + Fe(OH)2 → Fe(OH) + OH⁻ (X = OH, hydroxo)", "note": "The methods disagree on the spin of Fe(OH): the quartet is lower in ωB97M-V, by up to 0.06 eV. The relaxed Fe(OH) is taken as the sextet in every method.", "ωB97M-V": 2.96, "PBE0-D3(BJ)": 2.87, "r²SCAN-D4": 2.91, "B2GP-PLYP-D3(BJ)": 2.82, "CCSD(T)": 2.86}, {"member": "e⁻ + Fe(O2CH)2 → Fe(O2CH) + O2CH⁻ (X = O2CH, formato)", "note": "The quartet of Fe(O2CH) lies too close to its sextet to be sure of its spin.", "ωB97M-V": 1.63, "PBE0-D3(BJ)": 1.43, "r²SCAN-D4": 1.41, "B2GP-PLYP-D3(BJ)": 1.49, "CCSD(T)": 1.6}, {"member": "e⁻ + Fe(OAc)2 → Fe(OAc) + OAc⁻ (X = OAc, acetato)", "note": "The quartet of Fe(OAc) lies too close to its sextet to be sure of its spin.", "ωB97M-V": 1.85, "PBE0-D3(BJ)": 1.66, "r²SCAN-D4": 1.64, "B2GP-PLYP-D3(BJ)": 1.7}, {"member": "e⁻ + Fe(acac)2 → Fe(acac) + acac⁻ (X = acac, acetylacetonato)", "note": "The methods disagree on the spin of Fe(acac): the quartet is lower in ωB97M-V, by up to 0.03 eV. The relaxed Fe(acac) is taken as the sextet in every method.", "ωB97M-V": 2.2, "PBE0-D3(BJ)": 2.11, "r²SCAN-D4": 2.2, "B2GP-PLYP-D3(BJ)": 2.14}, {"member": "e⁻ + Fe(iPr-amd)2 → Fe(iPr-amd) + iPr-amd⁻ (X = iPr-amd, N,N'-diisopropylacetamidinato)", "note": "The quartet of Fe(iPr-amd) lies too close to its sextet to be sure of its spin.", "ωB97M-V": 2.55, "PBE0-D3(BJ)": 2.43, "r²SCAN-D4": 2.36, "B2GP-PLYP-D3(BJ)": 2.45}], "agreement": {"margin": 0.05, "all methods": {"on_each_member's_sign": {"agree": 13, "disagree": 0}, "on_each_pair's_order": {"agree": 62, "disagree": 12, "too_close_to_tell": 4}}, "PBE0-D3(BJ) against ωB97M-V": {"on_each_member's_sign": {"agree": 13, "disagree": 0}, "on_each_pair's_order": {"agree": 70, "disagree": 2, "too_close_to_tell": 6}, "mean_difference": -0.09, "mean_absolute_difference_as_percent_of_the_mean_size": 7.7, "mean_absolute_difference_in_changes_between_members_as_percent_of_their_mean_size": 17.8}, "r²SCAN-D4 against ωB97M-V": {"on_each_member's_sign": {"agree": 13, "disagree": 0}, "on_each_pair's_order": {"agree": 70, "disagree": 3, "too_close_to_tell": 5}, "mean_difference": -0.0146, "mean_absolute_difference_as_percent_of_the_mean_size": 6.4, "mean_absolute_difference_in_changes_between_members_as_percent_of_their_mean_size": 22.1}, "B2GP-PLYP-D3(BJ) against ωB97M-V": {"on_each_member's_sign": {"agree": 13, "disagree": 0}, "on_each_pair's_order": {"agree": 67, "disagree": 7, "too_close_to_tell": 4}, "mean_difference": 0.0477, "mean_absolute_difference_as_percent_of_the_mean_size": 10.2, "mean_absolute_difference_in_changes_between_members_as_percent_of_their_mean_size": 31.8}, "CCSD(T) against ωB97M-V": {"on_each_member's_sign": {"agree": 10, "disagree": 0}, "on_each_pair's_order": {"agree": 39, "disagree": 3, "too_close_to_tell": 3}, "mean_difference": 0.107, "mean_absolute_difference_as_percent_of_the_mean_size": 9.7, "mean_absolute_difference_in_changes_between_members_as_percent_of_their_mean_size": 27.8}}}, {"quantity": "the threshold at 0 K of dissociative ionisation, in eV", "methods_and_checks": ["A threshold is the least energy that an electron has to bring for the parts at rest, with no barrier or resonance calculated, and a negative one means that the step gives out energy. Single points in PySCF, in a triple-zeta basis with diffuse functions (quadruple zeta for CCSD(T)), on ωB97X-D3(BJ) structures, with a shared spin–orbit shift and, unless the value is vertical, zero-point energy. A member may never have been made. Each ion has the lowest form that any start reached. Other isomers weren't searched for, and may lie lower. The check that follows covers only the members that are marked as within it. On 16 measured thresholds of dissociative ionisation (of halomethanes, three hydrides and three carbonyls), ωB97M-V is off by a mean of 0.25 eV (2.1%), which passes the limit of 3% that was set beforehand, as do its trends."], "members": [{"member": "e⁻ + FeCp2 → FeCp⁺ + Cp + 2 e⁻ (X = Cp)", "note": "ωB97M-V is 0.94 eV from CCSD(T) for this value, so the main value is unsure. CCSD(T) is unsure, since its triples move it by 1.44 eV for this value.", "ωB97M-V": 10.75, "PBE0-D3(BJ)": 10.48, "r²SCAN-D4": 11.24, "B2GP-PLYP-D3(BJ)": 11.42, "CCSD(T)": 11.69}, {"member": "e⁻ + Fe(allyl)2 → Fe(allyl)⁺ + allyl + 2 e⁻ (X = allyl, allyl)", "note": "ωB97M-V is 0.46 eV from CCSD(T) for this value, so the main value is unsure. CCSD(T) is unsure, since its triples move it by 0.63 eV for this value. Its own record has more doubts.", "ωB97M-V": 9.62, "PBE0-D3(BJ)": 9.65, "r²SCAN-D4": 9.97, "B2GP-PLYP-D3(BJ)": 9.93, "CCSD(T)": 10.08}, {"member": "e⁻ + FeH2 → FeH⁺ + H + 2 e⁻ (X = H)", "ωB97M-V": 10.34, "PBE0-D3(BJ)": 10.24, "r²SCAN-D4": 10.33, "B2GP-PLYP-D3(BJ)": 10.27, "CCSD(T)": 10.4}, {"member": "e⁻ + FeMe2 → FeMe⁺ + CH3 + 2 e⁻ (X = Me)", "ωB97M-V": 9.71, "PBE0-D3(BJ)": 9.57, "r²SCAN-D4": 9.44, "B2GP-PLYP-D3(BJ)": 9.62, "CCSD(T)": 9.78}, {"member": "e⁻ + FeF2 → FeF⁺ + F + 2 e⁻ (X = F)", "ωB97M-V": 13.88, "PBE0-D3(BJ)": 13.84, "r²SCAN-D4": 14.05, "B2GP-PLYP-D3(BJ)": 13.91, "CCSD(T)": 14.04}, {"member": "e⁻ + FeCl2 → FeCl⁺ + Cl + 2 e⁻ (X = Cl)", "ωB97M-V": 12.63, "PBE0-D3(BJ)": 12.61, "r²SCAN-D4": 12.71, "B2GP-PLYP-D3(BJ)": 12.6, "CCSD(T)": 12.69}, {"member": "e⁻ + FeBr2 → FeBr⁺ + Br + 2 e⁻ (X = Br)", "ωB97M-V": 11.83, "PBE0-D3(BJ)": 11.88, "r²SCAN-D4": 11.98, "B2GP-PLYP-D3(BJ)": 11.89, "CCSD(T)": 11.96}, {"member": "e⁻ + FeI2 → FeI⁺ + I + 2 e⁻ (X = I)", "note": "The spin–orbit shift, which is only rough for a transition metal's ions, is 0.32 eV for this value.", "ωB97M-V": 10.94, "PBE0-D3(BJ)": 10.99, "r²SCAN-D4": 11.02, "B2GP-PLYP-D3(BJ)": 11.01, "CCSD(T)": 11.03}, {"member": "e⁻ + Fe(OH)2 → Fe(OH)⁺ + OH + 2 e⁻ (X = OH, hydroxo)", "ωB97M-V": 12.1, "PBE0-D3(BJ)": 12.05, "r²SCAN-D4": 12.16, "B2GP-PLYP-D3(BJ)": 12.16, "CCSD(T)": 12.29}, {"member": "e⁻ + Fe(O2CH)2 → Fe(O2CH)⁺ + O2CH + 2 e⁻ (X = O2CH, formato)", "ωB97M-V": 12.4, "PBE0-D3(BJ)": 12.19, "r²SCAN-D4": 12.07, "B2GP-PLYP-D3(BJ)": 12.52, "CCSD(T)": 12.59}, {"member": "e⁻ + Fe(acac)2 → Fe(acac)⁺ + acac + 2 e⁻ (X = acac, acetylacetonato)", "ωB97M-V": 10.98, "PBE0-D3(BJ)": 10.97, "r²SCAN-D4": 11.1, "B2GP-PLYP-D3(BJ)": 11.16}, {"member": "e⁻ + Fe(iPr-amd)2 → Fe(iPr-amd)⁺ + iPr-amd + 2 e⁻ (X = iPr-amd, N,N'-diisopropylacetamidinato)", "ωB97M-V": 10.03, "PBE0-D3(BJ)": 9.88, "r²SCAN-D4": 9.8, "B2GP-PLYP-D3(BJ)": 10.15}], "agreement": {"margin": 0.05, "all methods": {"on_each_member's_sign": {"agree": 12, "disagree": 0}, "on_each_pair's_order": {"agree": 60, "disagree": 5, "too_close_to_tell": 1}}, "PBE0-D3(BJ) against ωB97M-V": {"on_each_member's_sign": {"agree": 12, "disagree": 0}, "on_each_pair's_order": {"agree": 64, "disagree": 1, "too_close_to_tell": 1}, "mean_difference": -0.0717, "mean_absolute_difference_as_percent_of_the_mean_size": 0.8, "mean_absolute_difference_in_changes_between_members_as_percent_of_their_mean_size": 7.9}, "r²SCAN-D4 against ωB97M-V": {"on_each_member's_sign": {"agree": 12, "disagree": 0}, "on_each_pair's_order": {"agree": 60, "disagree": 5, "too_close_to_tell": 1}, "mean_difference": 0.055, "mean_absolute_difference_as_percent_of_the_mean_size": 1.7, "mean_absolute_difference_in_changes_between_members_as_percent_of_their_mean_size": 18.1}, "B2GP-PLYP-D3(BJ) against ωB97M-V": {"on_each_member's_sign": {"agree": 12, "disagree": 0}, "on_each_pair's_order": {"agree": 62, "disagree": 3, "too_close_to_tell": 1}, "mean_difference": 0.119, "mean_absolute_difference_as_percent_of_the_mean_size": 1.3, "mean_absolute_difference_in_changes_between_members_as_percent_of_their_mean_size": 13.6}, "CCSD(T) against ωB97M-V": {"on_each_member's_sign": {"agree": 10, "disagree": 0}, "on_each_pair's_order": {"agree": 43, "disagree": 2}, "mean_difference": 0.235, "mean_absolute_difference_as_percent_of_the_mean_size": 2.1, "mean_absolute_difference_in_changes_between_members_as_percent_of_their_mean_size": 15.7}}}, {"quantity": "the threshold at 0 K of dissociative attachment, with the electron on what remains, in eV", "methods_and_checks": ["A threshold is the least energy that an electron has to bring for the parts at rest, with no barrier or resonance calculated, and a negative one means that the step gives out energy. Single points in PySCF, in a triple-zeta basis with diffuse functions (quadruple zeta for CCSD(T)), on ωB97X-D3(BJ) structures, with a shared spin–orbit shift and, unless the value is vertical, zero-point energy. A member may never have been made. Each ion has the lowest form that any start reached. Other isomers weren't searched for, and may lie lower. Thresholds of attachment aren't checked against measurements."], "members": [{"member": "e⁻ + FeCp2 → FeCp⁻ + Cp (X = Cp)", "note": "ωB97M-V is 0.80 eV from CCSD(T) for this value, so the main value is unsure. CCSD(T) is unsure, since its triples move it by 1.32 eV for this value.", "ωB97M-V": 3.39, "PBE0-D3(BJ)": 3.22, "r²SCAN-D4": 3.75, "B2GP-PLYP-D3(BJ)": 4.1, "CCSD(T)": 4.19}, {"member": "e⁻ + Fe(allyl)2 → Fe(allyl)⁻ + allyl (X = allyl, allyl)", "note": "CCSD(T) is unsure, since its triples move it by 0.60 eV for this value. In B2GP-PLYP-D3(BJ), Fe(allyl)⁻ slid away from the electronic state that it started in.", "ωB97M-V": 2.34, "PBE0-D3(BJ)": 2.25, "r²SCAN-D4": 2.43, "B2GP-PLYP-D3(BJ)": 2.91, "CCSD(T)": 2.57}, {"member": "e⁻ + FeH2 → FeH⁻ + H (X = H)", "ωB97M-V": 2.03, "PBE0-D3(BJ)": 1.94, "r²SCAN-D4": 1.73, "B2GP-PLYP-D3(BJ)": 2.22, "CCSD(T)": 2.07}, {"member": "e⁻ + FeMe2 → FeMe⁻ + CH3 (X = Me)", "ωB97M-V": 1.82, "PBE0-D3(BJ)": 1.79, "r²SCAN-D4": 1.46, "B2GP-PLYP-D3(BJ)": 1.93, "CCSD(T)": 1.84}, {"member": "e⁻ + FeF2 → FeF⁻ + F (X = F)", "ωB97M-V": 4.28, "PBE0-D3(BJ)": 4.28, "r²SCAN-D4": 4.35, "B2GP-PLYP-D3(BJ)": 4.37, "CCSD(T)": 4.36}, {"member": "e⁻ + FeCl2 → FeCl⁻ + Cl (X = Cl)", "ωB97M-V": 3.05, "PBE0-D3(BJ)": 3.12, "r²SCAN-D4": 3.07, "B2GP-PLYP-D3(BJ)": 3.12, "CCSD(T)": 3.05}, {"member": "e⁻ + FeBr2 → FeBr⁻ + Br (X = Br)", "ωB97M-V": 2.3, "PBE0-D3(BJ)": 2.47, "r²SCAN-D4": 2.42, "B2GP-PLYP-D3(BJ)": 2.47, "CCSD(T)": 2.36}, {"member": "e⁻ + FeI2 → FeI⁻ + I (X = I)", "ωB97M-V": 1.51, "PBE0-D3(BJ)": 1.72, "r²SCAN-D4": 1.62, "B2GP-PLYP-D3(BJ)": 1.74, "CCSD(T)": 1.57}, {"member": "e⁻ + Fe(OH)2 → Fe(OH)⁻ + OH (X = OH, hydroxo)", "ωB97M-V": 3.36, "PBE0-D3(BJ)": 3.35, "r²SCAN-D4": 3.33, "B2GP-PLYP-D3(BJ)": 3.46, "CCSD(T)": 3.43}, {"member": "e⁻ + Fe(O2CH)2 → Fe(O2CH)⁻ + O2CH (X = O2CH, formato)", "ωB97M-V": 3.96, "PBE0-D3(BJ)": 3.8, "r²SCAN-D4": 3.55, "B2GP-PLYP-D3(BJ)": 4.13, "CCSD(T)": 4.17}, {"member": "e⁻ + Fe(acac)2 → Fe(acac)⁻ + acac (X = acac, acetylacetonato)", "ωB97M-V": 4.26, "PBE0-D3(BJ)": 4.3, "r²SCAN-D4": 4.18, "B2GP-PLYP-D3(BJ)": 4.5}, {"member": "e⁻ + Fe(iPr-amd)2 → Fe(iPr-amd)⁻ + iPr-amd (X = iPr-amd, N,N'-diisopropylacetamidinato)", "ωB97M-V": 3.86, "PBE0-D3(BJ)": 3.83, "r²SCAN-D4": 3.59, "B2GP-PLYP-D3(BJ)": 4.18}], "agreement": {"margin": 0.05, "all methods": {"on_each_member's_sign": {"agree": 12, "disagree": 0}, "on_each_pair's_order": {"agree": 59, "disagree": 6, "too_close_to_tell": 1}}, "PBE0-D3(BJ) against ωB97M-V": {"on_each_member's_sign": {"agree": 12, "disagree": 0}, "on_each_pair's_order": {"agree": 62, "disagree": 0, "too_close_to_tell": 4}, "mean_difference": -0.0075, "mean_absolute_difference_as_percent_of_the_mean_size": 3.0, "mean_absolute_difference_in_changes_between_members_as_percent_of_their_mean_size": 11.7}, "r²SCAN-D4 against ωB97M-V": {"on_each_member's_sign": {"agree": 12, "disagree": 0}, "on_each_pair's_order": {"agree": 59, "disagree": 3, "too_close_to_tell": 4}, "mean_difference": -0.0567, "mean_absolute_difference_as_percent_of_the_mean_size": 6.1, "mean_absolute_difference_in_changes_between_members_as_percent_of_their_mean_size": 23.3}, "B2GP-PLYP-D3(BJ) against ωB97M-V": {"on_each_member's_sign": {"agree": 12, "disagree": 0}, "on_each_pair's_order": {"agree": 61, "disagree": 0, "too_close_to_tell": 5}, "mean_difference": 0.248, "mean_absolute_difference_as_percent_of_the_mean_size": 8.2, "mean_absolute_difference_in_changes_between_members_as_percent_of_their_mean_size": 17.8}, "CCSD(T) against ωB97M-V": {"on_each_member's_sign": {"agree": 10, "disagree": 0}, "on_each_pair's_order": {"agree": 42, "disagree": 0, "too_close_to_tell": 3}, "mean_difference": 0.157, "mean_absolute_difference_as_percent_of_the_mean_size": 5.6, "mean_absolute_difference_in_changes_between_members_as_percent_of_their_mean_size": 19.0}}}]}